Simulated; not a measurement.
{"formula": "Sc3VO6", "space_group": "R-3", "property": "surface energy and band edges", "of": {"face": "(2 1 -3 4)", "termination": "Sc2O3, with Sc2V2O6 at 0.38 Å beneath it as cut"}, "method": {"name": "r²SCAN+U (U = 1 eV on V) on a slab", "program": "dft"}, "notes": ["The cut breaks 13.3 Sc–O (2.05 to 2.19 Å) and 3.3 V–O (2.00 to 2.03 Å) bonds per nm², for the two new faces together.", "In the slab, the orbitals that have a U started from the crystal's own filling. The free atoms were slightly shaken. The outer ions' other fillings weren't searched, and one may lie lower.", "The slab is bare and stoichiometric. A learned potential (PET-OMat) chose its cut and starting positions, from which r²SCAN+U relaxed it.", "The remaining notes are on the crystal's structure and ground state.", "In our tests on oxides, the gap in r²SCAN with a U missed measured ones by 0.5 eV on average, and was about as often too wide as too narrow.", "r²SCAN+U can choose the wrong magnetic order, or give one to a crystal that really has none."], "caution": "Some of these results are doubtful; see the notes after them.", "structure": {"cell": {"a": 8.818, "c": 10.244}, "sites": [["Sc", "18f", 0.0427, 0.2678, 0.2046], ["V", "3a", 0, 0, 0], ["V", "3b", 0, 0, 0.5], ["O", "18f", 0.0243, 0.2101, 0.4002], ["O", "18f", 0.027, 0.1873, 0.8768]], "relaxed_in": "r²SCAN+U (U = 1 eV on V)", "starting_structure": "a calculated one from the Alexandria database", "slab": {"atoms": 120, "thickness_A": 11.5, "surface_cell": {"a": 6.13, "b": 19.58, "gamma": 88.8}}}, "values": {"surface_energy_J_per_m2": null, "ionisation_energy_eV": null, "electron_affinity_eV": null}, "ground_state": {"method": "r²SCAN+U", "program": "dft", "energy_above_hull_meV_per_atom": 3, "magnetic_order": "ferromagnetic", "kind_of_order_is_decided_in_this_method": false}, "notes_on_the_results": {"notes": ["The slab, or the cell that it's set against, may not have kept the crystal's state of spins and orbitals. So its figures are unreliable, and none is given as a value.", "The remaining notes are on the crystal's structure and ground state.", "The magnetic order is undecided, since the lowest states are too close to rank with confidence.", "The gap depends on the order: in r²SCAN+U and on the same k-points, another state, with opposed spins and no net moment, has a gap that is 0.17 eV wider."], "on_the_method": {"known_error": "None applies, since it gives no value."}}, "run_times": {"this_property": ["The learned potential PET-OMat, first guess at the structure, which DFT may not use (20 atoms): 9 s on 4 vCPUs (AMD EPYC).", "The learned potential PET-OMat, screening and relaxations of candidate slabs, 7 runs: from 10 s (at most 96 atoms) to 9.4 min (at most 200 atoms, 5 faces) on 16 vCPUs (AMD EPYC), summing to 22 min.", "r²SCAN+U relaxation in a fixed cell, 7 runs (spin-polarised): from 42 s (20 atoms, 60 k-points, 5 steps) to 34 min (120 atoms, 3 k-points, cell with vacuum, 18 steps) on 16 vCPUs (AMD EPYC), summing to 65 min.", "r²SCAN+U single point, 13 runs (spin-polarised): from 15 s (20 atoms, 104 k-points) to 31 min (220 atoms, 4 k-points, cell with vacuum) on 16 vCPUs (AMD EPYC), summing to 70 min.", "r²SCAN+U single point, 2 runs (20 atoms, spin-polarised): 17 s (4×4×4 k-mesh) and 29 s (60 k-points) on 4 vCPUs (AMD EPYC).", "r²SCAN+U single point, 2 runs (spin-polarised, cell with vacuum): 7.5 min (60 atoms, 81 k-points) and 71 min (220 atoms, 24 k-points) on 32 vCPUs (AMD EPYC).", "r²SCAN+U single point with band energies (120 atoms, 9 k-points, bands at 20 k-points, spin-polarised, cell with vacuum): 11 min on 16 vCPUs (AMD EPYC).", "r²SCAN+U single point with band energies (20 atoms, 32 k-points, bands at 1 k-point, spin-polarised): 11 s on 4 vCPUs (AMD EPYC).", "HSE06 single point (20 atoms, 32 k-points, spin-polarised): 25 s on 16 vCPUs (AMD EPYC).", "HSE06 single point (80 atoms, 4 k-points, spin-polarised, cell with vacuum): 2.4 h on 32 vCPUs (AMD EPYC).", "Together these used 164 vCPU-hours.", "These runs were for 6 cuts of its faces together."]}}